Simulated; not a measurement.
{"property": "adsorption energy beyond DFT", "adsorbate": "N", "adsorbate_name": "nitrogen atom", "adsorbate_formula": "N", "surface": "TiN(111), with a full layer of O in the places of the next N, and H on one O in three", "series": ["Adsorption of single atoms on TiN(111), with a full layer of O in the places of the next N, and H on one O in three, changing the element", "Adsorption of NHx on TiN(111), with a full layer of O in the places of the next N, and H on one O in three, changing the number of H", "Adsorption of N on the metals, nitrides and oxides that meet in selective deposition, changing the surface", "Adsorption of N on TiN(111), changing how the surface is ended"], "definition": "The energy of the slab with one adsorbate, less those of the relaxed clean slab and the free adsorbate, so that a negative one means binding. It has no zero-point, thermal or spin–orbit term.", "slab": "The slab was cut from the bulk crystal, with 7 atomic layers, of which 4 are Ti. The lowest 3 are held at the bulk's places. A held layer of O covers its back. Its cell has 48 Ti, 36 N, 24 O and 4 H, and one adsorbate on one side, which is 1.08 per nm².", "structures": "A value beyond DFT is from single points on r²SCAN+rVV10's lattice and structures, and not at its own minimum. The structure with the adsorbate is the lowest found in which it stays whole, from poses that learned potentials proposed. It is bonded to 3 Ti of the surface, in a hollow with no atom of the next layer beneath it. Within the slab 3 Ti–N and 2 Ti–O bonds opened.", "methods": {"RPA": "Exact exchange and the RPA's correlation on PBEsol's orbitals, with PAW, cutoffs of 570 eV for the orbitals and 200 eV for the response, and the DFT code's own corrections for that cutoff and for the mesh. It takes the whole slab, without spin, in a cell 26 Å high, with a shifted 2×2 mesh, and the free adsorbate in a box, spin-polarised, with 3 unpaired electrons. The slab has Fermi–Dirac smearing of 0.1 eV.", "the functionals": "Plane-wave PAW DFT, with a dipole correction and Gaussian smearing of 0.2 eV, extrapolated to none. r²SCAN+rVV10 relaxed the slabs at a cutoff of 570 eV with a shifted 2×2 mesh, and their energies are single points with a shifted 3×3 mesh. rev-vdW-DF2, vdW-DF2 and RPBE each relaxed the lowest structure and its references again, with no search of its own (so a looser form may be lower in it) and with the slab scaled to its own lattice, at 510 eV (570 for vdW-DF2). The free adsorbate is in a box, at Γ with 0.01 eV of smearing. The DFT code's cutoffs are the middle of a smooth edge, and its single points have its search for lower electronic states. The slab's runs have no spin, and that with the adsorbate was tested for a magnetic state."}, "known_errors": {"beyond DFT": "This sort of face and adsorbate is unchecked against measurements. In tests of convergence alone, a finer mesh or a higher response cutoff moved the RPA by 0.01 eV (1%) on average.", "the functionals": "This sort of face wasn't checked against measurements. On others r²SCAN+rVV10 mostly bound small adsorbates too strongly, with mean errors of 23% for atoms, radicals and CO on bare metals, 31% for other molecules there and 41% on bare conducting compounds. Against the RPA on its own structures, on Cu, Ru, Mo and TiN, r²SCAN+rVV10 bound molecules more strongly by 0.42 eV on average (44%, in 38 cases), and atoms and radicals by 0.45 eV (12%, in 17). rev-vdW-DF2 did so by 21% and 13%. In 70 random cases, two searches that were at least as thorough as this one differed by over 0.05 eV in five (by up to 1.2 eV, or about 50%), and in a sixth only one of them found a minimum with the molecule whole. So a lower structure is missed in a few per cent or more. In 25 cases, 1.3 to 2 times the area moved the energy by 0.02 eV on average (1%), and 0.19 at most. On ten metallic faces two more held layers moved CO's and O's energies by 0.06 eV on average (2%), and by 0.13 at most."}, "notes": ["The full, ordered layer is an idealised ending."], "adsorption_energy_eV": {"RPA": -4.53, "r²SCAN+rVV10": -5.29, "rev-vdW-DF2": -5.31, "vdW-DF2": -6.15, "RPBE": -5.4}, "agreement": "All the methods agree on the sign.", "structure": {"about": "In Å, from the slab's nearest atom, with z along the outward normal.", "cell_ang": [[10.347, 0.0, 0.0], [-5.174, 8.961, 0.0], [0.0, 0.0, 27.0]], "adsorbate": ["N -0.88 -1.52 -0.57"], "nearest_atoms_of_the_slab": ["Ti 0.00 0.00 0.00", "Ti -2.49 -1.44 -1.63", "Ti 0.00 -2.88 -1.63", "N -1.71 -2.96 -2.92", "O -3.46 -2.97 -0.76", "O -0.84 -4.48 -0.76", "N 0.88 -1.55 -2.98", "N -1.78 -0.01 -2.98", "O 1.73 -2.99 -0.74", "O -3.45 0.01 -0.74", "O 0.04 0.06 1.81", "O 1.77 0.00 -0.62", "O -0.88 1.53 -0.62", "H -0.34 -0.59 2.40", "Ti -2.53 -4.39 -1.75", "Ti -0.84 -1.46 -4.09", "Ti 2.48 -1.47 -1.80", "Ti -2.51 1.42 -1.80", "N 0.89 1.55 -2.97"]}, "run_times": ["the RPA on PBEsol's orbitals, in the DFT code, 2 runs (112 to 113 atoms): 184 to 186 s each on one H200.", "the RPA on PBEsol's orbitals, for the free adsorbate, in the DFT code (1 atoms): 12 s on one H200."]}